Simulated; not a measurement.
{"formula": "C9H10O3", "space_group": "P2_1", "property": "electric field gradients and quadrupole couplings", "method": {"name": "r²SCAN+rVV10", "program": "dft", "known_error": "In our tests on 74 crystals, 83 quadrupole couplings of various elements lay typically 10% from the measured ones, and within 25% four times in five, though small ones can be far off."}, "notes": ["The gradients are for atoms at rest. Vzz is the tensor's principal value of largest size. A coupling is the size of eQVzz/h, for the isotope's tabulated quadrupole moment Q (Stone, IAEA, INDC(NDS)-0833, 2021). A site's number counts its element's sites in the structure's order.", "Our tests had no ²H. Where water or a CH₃, NH₃ or NH₄ group turns, a measured coupling is an average, and can be far smaller.", "The remaining notes are on the crystal's structure and ground state.", "In a crystal of molecules, the gap in r²SCAN+rVV10 was typically 35 to 45% narrower than by G₀W₀ in our tests."], "structure": {"cell": {"a": 8.449, "b": 4.727, "c": 9.889, "beta": 91.33}, "sites": [["C", "2a", 0.0095, 0, 0.1671], ["C", "2a", 0.0282, 0.6862, 0.36], ["C", "2a", 0.053, 0.3942, 0.714], ["C", "2a", 0.1548, 0.8984, 0.1245], ["C", "2a", 0.1715, 0.5845, 0.315], ["C", "2a", 0.2362, 0.6902, 0.1969], ["C", "2a", 0.2805, 0.699, 0.7245], ["C", "2a", 0.3755, 0.5931, 0.8466], ["C", "2a", 0.3909, 0.8215, 0.6205], ["H", "2a", 0.0229, 0.107, 0.5478], ["H", "2a", 0.0506, 0.6609, 0.8925], ["H", "2a", 0.204, 0.9864, 0.0333], ["H", "2a", 0.2023, 0.8674, 0.7597], ["H", "2a", 0.2326, 0.4211, 0.3729], ["H", "2a", 0.3474, 0.6078, 0.1616], ["H", "2a", 0.3203, 0.9012, 0.5351], ["H", "2a", 0.4275, 0.2706, 0.9535], ["H", "2a", 0.459, 0.9943, 0.6654], ["H", "2a", 0.4714, 0.6588, 0.5845], ["O", "2a", 0.1921, 0.481, 0.6596], ["O", "2a", 0.3584, 0.3244, 0.8738], ["O", "2a", 0.4621, 0.7557, 0.9102]], "relaxed_in": "r²SCAN+rVV10", "starting_structure": "a measured one from the Crystallography Open Database"}, "values": {"sites": {"C1": {"Vzz_1e21_V_per_m2": 1.94, "asymmetry": 0.27}, "C2": {"Vzz_1e21_V_per_m2": 2.06, "asymmetry": 0.35}, "C3": {"Vzz_1e21_V_per_m2": -3.69, "asymmetry": 0.24}, "C4": {"Vzz_1e21_V_per_m2": 3.02, "asymmetry": 0.16}, "C5": {"Vzz_1e21_V_per_m2": 3.1, "asymmetry": 0.13}, "C6": {"Vzz_1e21_V_per_m2": 2.51, "asymmetry": 0.07}, "C7": {"Vzz_1e21_V_per_m2": 3.82, "asymmetry": 0.34}, "C8": {"Vzz_1e21_V_per_m2": 4.06, "asymmetry": 0.79}, "C9": {"Vzz_1e21_V_per_m2": 1.25, "asymmetry": 0.24}, "H1": {"Vzz_1e21_V_per_m2": 2.87, "asymmetry": 0.07, "isotope": "2H", "quadrupole_coupling_size_MHz": 0.198, "highest_NQR_line_MHz": 0.152}, "H2": {"Vzz_1e21_V_per_m2": 2.92, "asymmetry": 0.09, "isotope": "2H", "quadrupole_coupling_size_MHz": 0.202, "highest_NQR_line_MHz": 0.156}, "H3": {"Vzz_1e21_V_per_m2": 2.87, "asymmetry": 0.05, "isotope": "2H", "quadrupole_coupling_size_MHz": 0.198, "highest_NQR_line_MHz": 0.151}, "H4": {"Vzz_1e21_V_per_m2": 2.56, "asymmetry": 0.05, "isotope": "2H", "quadrupole_coupling_size_MHz": 0.177, "highest_NQR_line_MHz": 0.135}, "H5": {"Vzz_1e21_V_per_m2": 2.89, "asymmetry": 0.06, "isotope": "2H", "quadrupole_coupling_size_MHz": 0.2, "highest_NQR_line_MHz": 0.153}, "H6": {"Vzz_1e21_V_per_m2": 2.88, "asymmetry": 0.07, "isotope": "2H", "quadrupole_coupling_size_MHz": 0.199, "highest_NQR_line_MHz": 0.153}, "H7": {"Vzz_1e21_V_per_m2": 2.8, "asymmetry": 0.04, "isotope": "2H", "quadrupole_coupling_size_MHz": 0.193, "highest_NQR_line_MHz": 0.147}, "H8": {"Vzz_1e21_V_per_m2": 2.6, "asymmetry": 0.11, "isotope": "2H", "quadrupole_coupling_size_MHz": 0.179, "highest_NQR_line_MHz": 0.139}, "H9": {"Vzz_1e21_V_per_m2": 2.83, "asymmetry": 0.03, "isotope": "2H", "quadrupole_coupling_size_MHz": 0.195, "highest_NQR_line_MHz": 0.148}, "H10": {"Vzz_1e21_V_per_m2": 2.8, "asymmetry": 0.04, "isotope": "2H", "quadrupole_coupling_size_MHz": 0.193, "highest_NQR_line_MHz": 0.147}, "O1": {"Vzz_1e21_V_per_m2": 17.7, "asymmetry": 0.72, "Vzz_axis": "at 31° to its shortest bond (to C)", "isotope": "17O", "quadrupole_coupling_size_MHz": 10.9, "highest_NQR_line_MHz": 3.03}, "O2": {"Vzz_1e21_V_per_m2": 12.3, "asymmetry": 0.09, "Vzz_axis": "at 44° to the line to its nearest atom, an H", "isotope": "17O", "quadrupole_coupling_size_MHz": 7.63, "highest_NQR_line_MHz": 2.28}, "O3": {"Vzz_1e21_V_per_m2": -13.8, "asymmetry": 0.33, "Vzz_axis": "at 87° to its shortest bond (to C)", "isotope": "17O", "quadrupole_coupling_size_MHz": 8.51, "highest_NQR_line_MHz": 2.5}}}, "ground_state": {"method": "r²SCAN+rVV10", "program": "dft", "energy_above_hull_meV_per_atom": 180, "magnetic_order": "none"}, "notes_on_the_results": {"notes": ["By Löwdin's projections, O1's p orbital along the axis of Vzz holds 1.25 electrons, and the two across it 1.73 each on average; O2's p orbital along the axis of Vzz holds 1.36 electrons, and the two across it 1.72 each on average; O3's p orbital along the axis of Vzz holds 1.82 electrons, and the two across it 1.49 each on average. These counts move charge from anions to cations, so they compare only between sites with like neighbours, and to about 0.03 electron. In our tests such counts followed large changes of a gradient, but not always those of about 10%.", "The remaining notes are on the crystal's structure and ground state.", "Its volume ends 5% smaller than in the measured structure from which it began. The calculation leaves out thermal and zero-point expansion."]}, "run_times": {"this_property": ["r²SCAN+rVV10 single point with electric field gradients (44 atoms, 96 k-points): 18 s on 16 vCPUs (AMD EPYC).", "r²SCAN+rVV10 single point (44 atoms, 96 k-points): 25 s on 16 vCPUs (AMD EPYC).", "Together these used 11 vCPU-minutes."]}}